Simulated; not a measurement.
{"formula": "TiTaWRh", "space_group": "F-43m", "property": "optical response and colour of a metal", "method": {"name": "r²SCAN", "program": "dft", "known_error": "In our tests on 21 metals, its reflectance near 633 nm missed the measured one by 4 percentage points in the median, but by 19 to 28 in copper, TiN and AuAl₂, and in an earlier test by 38 in VN."}, "notes": ["The spectrum is that of independent particles, without local fields or spin–orbit coupling. The free electrons' damping isn't calculated, but taken as 0.1 eV. The transitions between bands are smeared by 0.1 eV, and their lifetimes, which would smooth peaks and dips, are left out.", "A reflectance is a flat surface's at normal incidence, and the colour is that of its mirror reflection in daylight. They and ε are means over polarisations. The film is free-standing and has that mean ε, and the sunlight is AM1.5G. The sphere is far smaller than the wavelength, and a value for a range is a mean over photon energy. The dip is the lowest clear local minimum from 390 to 750 nm, and its place is only rough.", "The lowest plasmon is taken as the first energy at which ε₁ rises through zero with an ε₂ under 2, or under 5 if that zero is sharp. The strongest peak of energy loss can lie far higher. Over 8 eV ε₁ often grazes zero, so the plasmon can be many eV wide, and another zero could have counted. Its energy hasn't been tested against measurement."], "structure": {"cell": {"a": 6.315}, "sites": [["Ti", "4a", 0, 0, 0], ["Ta", "4b", 0.5, 0.5, 0.5], ["W", "4c", 0.25, 0.25, 0.25], ["Rh", "4d", 0.75, 0.75, 0.75]], "relaxed_in": "r²SCAN", "starting_structure": "a calculated one from the Alexandria database"}, "values": {"unscreened_plasma_energy_of_free_electrons_eV": 3.21, "lowest_plasmon_eV": 16.17, "interband_onset_eV": null, "reflectance_percent": {"450 nm": 63, "550 nm": 69, "633 nm": 60, "650 nm": 58}, "permittivity_at_633_nm": {"ε1": 19, "ε2": 39}, "dip_in_reflectance": {"wavelength_nm": 700, "reflectance_percent": 56}, "interband_ε2": {"0.5 eV": 55, "0.75 eV": 57, "1 eV": 52, "1.25 eV": 63, "1.5 eV": 41, "2 eV": 42, "3 eV": 23, "5 eV": 13}, "colour_CIELAB": {"L*": 85, "a*": -5, "b*": 2, "C*": 6}, "sunlight_absorbed_by_an_opaque_piece_percent": 36, "daylight_through_a_10_nm_film_percent": 8, "absorption_of_a_small_sphere_in_water_um2_per_um3": {"400 to 700 nm": 7.9, "700 to 1350 nm": 3.0}, "mean_interband_ε2_from_800_to_2500_nm": 54}, "ground_state": {"method": "r²SCAN", "program": "dft", "energy_above_hull_meV_per_atom": 72, "magnetic_order": "none"}, "notes_on_the_results": {"notes": ["The mean ε₁ first rises through zero at 0.43 eV, but with an ε₂ of 72 that is too damped to count as a plasmon. The lowest zero that is sharp, or has little loss, is the plasmon at 16.17 eV.", "Up to 8 eV, the mean ε₂ of the transitions between bands has local peaks of 55 at 2.2 eV and 17 at 4.6 eV. It is already over 1 at 0.3 eV, the lowest energy that is looked at, so no onset is given. A clear window, in which it stays under 1 just above the plasmon, is looked for only where the plasmon lies under 5 eV.", "Between 0.5 and 5 eV, a small sphere of it in water absorbs with its most prominent peak at 4.28 eV, where its cross-section for each volume is 36 μm² per μm³ and ε is −1.9 + 13i. The sphere's plasmon needs ε₁ near −3.5 and a small ε₂."]}, "run_times": {"this_property": ["r²SCAN single point with independent-particle optics (4 atoms, 1,024 k-points, 69 bands, k·p interpolation between the k-points): 50 s on 4 vCPUs (Intel Xeon)."]}}